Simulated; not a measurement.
{"subject": "β-Ga₂O₃ with Si on 8.33% of the Ga sites (3.2×10²¹ cm⁻³)", "series": ["Dopants on 8.33% of the Ga sites of β-Ga₂O₃ (3.2×10²¹ cm⁻³)", "Si on Ga in β-Ga₂O₃"], "host": {"name": "β-Ga₂O₃", "space_group": "C2/m", "conventional_vectors_ang": {"a": [12.256, 0.0, 0.005], "b": [0.0, 3.04, 0.0], "c": [-1.389, 0.0, 5.641]}, "about": "Its lattice was relaxed beforehand in our DFT code, with r²SCAN.", "conduction_edge_at": "Γ", "valence_edge_at": "a point 0.70 Å⁻¹ from Γ"}, "cell": {"about": "One neutral dopant in a periodic cell with the undoped lattice, so the dopants form an ordered array, all of them substitutional, with no pairs, clusters or compensating defects. It doesn't show whether so much can be dissolved, or how much of it would be active in a real sample. In particular, one neutral dopant can't form a negative DX centre by taking another's electron.", "formula": "Ga11O18Si", "nearest_dopants_apart_ang": 5.8, "vectors_ang": [[-1.389, 0.0, 5.641], [6.128, 4.56, 0.002], [-6.128, 4.56, -0.002]]}, "structure": {"method": "r²SCAN in VASP 6.6.1 (our patched build), on a k-mesh of 4×4×4, shifted off Γ, with our own optimiser. PBEsol first relaxed 12 starts with no symmetry in a cell of 60 atoms: the dopant on each of the 2 distinct sites, and on the best one or two, with its neighbours moved out or in, with a bond broken in either of two ways, and shaken. r²SCAN then relaxed the lowest few there, each with the symmetry that it nearly had, and the best once more with no symmetry and a bond stretched. The lowest, and up to three others that might be lower at this concentration, were then relaxed in this cell. A form with less symmetry is taken only if it's lower by about 0.03 eV. In r²SCAN, a dopant whose valence differs from the replaced atom's began with a moment, and unless one is given lost it, or was lower without it. A hybrid's own relaxation, which wasn't run, might trap a carrier that this leaves free.", "site": "Ga 4i, beside 4 O", "point_group": "m", "keeps_the_site's_symmetry": true, "dopant's_move_ang": 0.02, "bonds_ang": ["O 1.654", "O 1.654", "O 1.662", "O 1.672"], "the_replaced_atom's_bonds_ang": ["O 1.836", "O 1.841", "O 1.841", "O 1.869"], "atoms_near_the_dopant_ang": ["Si 0.000 0.000 0.000", "O -0.898 1.365 -0.257", "O -0.898 -1.365 -0.257", "O 0.420 0.000 1.608", "O 1.222 0.000 -1.141"]}, "lattice_strain": {"method": "r²SCAN in VASP 6.6.1 (our patched build): the doped cell's stress, less the undoped cell's and corrected for the plane waves' cutoff and the forces left on its atoms, over the host's stiffness. This is the strain that would free the cell, to first order, averaged over the dopant's orientations. It includes the free carriers' own effect. The bands below are at the undoped lattice, and the gap's further change is the undoped host's under this strain, in r²SCAN.", "known_error": "Against measured lattices, for 17 dopants in Si, Ge, diamond, GaAs, GaSb and two oxides, the median error in the strain over the dopants' density was 0.25 Å³, or 9%, with every sign right, which passed our check. In those oxides, Nb's in SrTiO₃ was 1% too large, and Sn's in In₂O₃ 37% too small. It has no layered host.", "mean_linear_strain_percent": 0.244, "by_axis_percent": {"along a": 0.807, "along b": -0.081, "normal to a and b": 0.007}, "linear_strain_over_the_dopants'_density_ang3": 0.77, "gap's_further_change_eV": -0.058}, "bands": {"method": "Each method is a self-consistent run in VASP 6.6.1 (our patched build) on the structure above, with a Gaussian smearing of 0.08 eV and no spin–orbit coupling. Our own script unfolds its orbitals by projecting them on the host's Bloch states. A doped cell's band edge is where most of the weight of the host's edge state has gone, so the dopant's own states may lie in the gap beyond it. Where the dopant splits degenerate states, an edge or valley is the mean of those that fold onto one k-point of the cell. Changes are from the same cell with no dopant, and an edge's own shift is against the mean potential at the cores of the host's atoms beyond the dopant's neighbours. A share on an atom is that of the weight within all the atoms' spheres. Carriers count as free where over half of their orbital (or 35%, if that gives a whole number of them) lies on the host's few states nearest the edge, or nearly all on its nearest dozen, and the edge itself holds some. Two filled orbitals that share one such state evenly count as one. The plane waves reach 430 eV, with the PAW files Ga_d_GW, O_GW and Si_GW. The undoped host's Fermi surface for that many carriers comes from fine k-meshes of its primitive cell, in the same method, at 0 K, and gives the rigid bands' values. The unfolded band's shift and slope at one pair of k-points then give the values with the dopant, and those with the same carriers in a uniform background in its place. Those points lie away from the array's Bragg planes, on HSE06's surface for the nearest of 0.5, 1, 2 or 3 carriers in the cell. An ordered array also slows an orbital just by mixing in the host's states that it folds nearby, as a random alloy wouldn't. So the slope is divided by that which the same mixture of up to 14 of the nearest would have in the rigid bands. The Fermi level and the edges keep the array's repulsion between those states, except among nearly level ones, whose mean is taken. The optical mass is ne²/ε₀ωp², with ωp unscreened, so a measured plasma edge lies lower by about √ε∞. It has no enhancement by phonons. None of these functionals has the carriers' dynamical screening, which narrows a real doped crystal's gap, and only the hybrid has part of their exchange. The absorption edge is the lowest vertical transition that the carriers don't block, whether or not it's allowed, with no excitons or band tails. The band that holds no carriers is taken to shift as its edge does. The array folds host states near the conduction edge onto each other, and the dopant's self-consistent potential mixes them. The scattering potential is the root-mean-square matrix element between those that first become nearly level, about 1.74 eV from the edge and 0.87 Å⁻¹ apart, times the cell's volume. Where a second band is nearly level at the same wavevector, the mean includes the element with it too, which may be zero by symmetry. In the Born approximation the rate of scattering between them goes as its square. It isn't a mobility, and says nothing of scattering between other states. It's left out where the dopant mixes them strongly with further levels.", "known_error": "The masses missed our check against measured plasma energies: for 10 pairs of host and dopant, HSE06's median error was 32%, and the meta-GGAs' 19 to 34%. In HSE06, Mo in In₂O₃ got no mass, and counts as a miss. P in Ge was within 1%, Sn in In₂O₃ about 10% too light, C in GaAs 45% too heavy, and Nb in SrTiO₃ 65% too light. Two labs' masses for Al in ZnO themselves differ by a factor of 1.8. The rise of the absorption edge, or of the Fermi level over the valence edge, missed our check: for 10 donors in oxides and GaN, HSE06's was always above the measured one, by a median of 0.24 eV, or 82%, and the meta-GGAs' by 0.23 to 0.29 eV. It had the right order in 39 of the 41 pairs of one lab's samples that differ by over 0.05 eV. The gap's narrowing by carriers missed our check: for Si in β-Ga₂O₃ and Zn in GaAs, HSE06 gave only about 12% of that inferred from measurements, and the meta-GGAs about 5%. In our tests on F in ZnO and Al in Si, a cutoff of 620 eV with finer grids moved the meta-GGAs' change of gap, Fermi level and mass by at most 1%. For Al in 54 atoms of Si, a finer k-mesh moved HSE06's by 3%, 1% and under 1%. The array's shape matters. For 147 dopants in two shapes of cell, scaled to one concentration, r²SCAN's change of gap differed by a median of 0.012 eV (28% of it), and for one in ten by over 0.04 eV, or more than its own size. Between two shapes of cell, for 120 donors and acceptors in r²SCAN, the dopant's effect on the Fermi level differed by a median of 0.006 eV (2% of its depth), and for one in ten by over 0.04 eV (9%). Its effect on the mass differed by under 4% of the mass for nine in ten.", "HSE06, a screened hybrid": {"k_mesh": "3×3×3, through Γ", "spin": "It was run without spin.", "outcome": "Each dopant gives 1 free electron to the host's conduction band, or 3.2×10²¹ cm⁻³.", "undoped_gap_eV": 4.151, "gap_change_eV": -0.288, "conduction_edge": {"shift_eV": -0.384, "weight_kept_percent": 98, "on_the_dopant_percent": 2.5}, "valence_edge": {"shift_eV": -0.096, "weight_kept_percent": 88, "on_the_dopant_percent": 0.2}, "free_electrons": {"with_the_dopant": {"fermi_level_above_the_conduction_edge_eV": 1.984, "fermi_level_above_the_valence_edge_eV": 5.847, "absorption_edge's_rise_eV": 1.719, "optical_mass_in_electron_masses": 0.549, "unscreened_plasma_energy_eV": 2.82}, "undoped_in_a_uniform_background": {"gap_change_eV": -0.297, "fermi_level_above_the_conduction_edge_eV": 2.039, "absorption_edge's_rise_eV": 1.765, "optical_mass_in_electron_masses": 0.538, "unscreened_plasma_energy_eV": 2.85}, "undoped_with_rigid_bands": {"fermi_level_above_the_conduction_edge_eV": 1.933, "absorption_edge's_rise_eV": 1.955, "optical_mass_in_electron_masses": 0.563, "optical_mass_by_axis": {"along a": 0.589, "along b": 0.556, "normal to a and b": 0.545}, "unscreened_plasma_energy_eV": 2.79, "states_at_the_fermi_level_per_eV_cm3": 3.4e+21}}, "band_at_the_fermi_surface": {"slope_over_the_undoped_band's": 1.03, "with_only_the_seven_nearest_put_down_to_the_array": 1.02, "with_the_array's_own_slowing": 1.02, "weight_kept_percent": 95, "on_the_dopant_percent": 1.7, "mostly_in_its_shell": "s", "on_the_replaced_atom_when_undoped_percent": 3.6}, "scattering_potential_for_electrons_eV_ang3": 3.0}, "r²SCAN, a meta-GGA": {"k_mesh": "6×6×6, shifted off Γ", "spin": "It was run without spin.", "outcome": "Each dopant gives 1 free electron to the host's conduction band, or 3.2×10²¹ cm⁻³.", "undoped_gap_eV": 2.965, "gap_change_eV": -0.035, "conduction_edge": {"shift_eV": -0.125, "weight_kept_percent": 98, "on_the_dopant_percent": 2.4}, "valence_edge": {"shift_eV": -0.09, "weight_kept_percent": 87, "on_the_dopant_percent": 0.2}, "free_electrons": {"with_the_dopant": {"fermi_level_above_the_conduction_edge_eV": 1.851, "fermi_level_above_the_valence_edge_eV": 4.781, "absorption_edge's_rise_eV": 1.828, "optical_mass_in_electron_masses": 0.603, "unscreened_plasma_energy_eV": 2.69}, "undoped_in_a_uniform_background": {"gap_change_eV": -0.043, "fermi_level_above_the_conduction_edge_eV": 1.909, "absorption_edge's_rise_eV": 1.877, "optical_mass_in_electron_masses": 0.59, "unscreened_plasma_energy_eV": 2.72}, "undoped_with_rigid_bands": {"fermi_level_above_the_conduction_edge_eV": 1.895, "absorption_edge's_rise_eV": 1.907, "optical_mass_in_electron_masses": 0.592, "optical_mass_by_axis": {"along a": 0.623, "along b": 0.583, "normal to a and b": 0.573}, "unscreened_plasma_energy_eV": 2.72, "states_at_the_fermi_level_per_eV_cm3": 3.6e+21}, "rigid_bands'_change_with_spin_orbit_coupling": {"fermi_level's_depth_eV": 0.0, "optical_mass_percent": 0}}, "band_at_the_fermi_surface": {"slope_over_the_undoped_band's": 0.98, "with_only_the_seven_nearest_put_down_to_the_array": 0.98, "with_the_array's_own_slowing": 0.97, "weight_kept_percent": 95, "on_the_dopant_percent": 1.6, "mostly_in_its_shell": "s", "on_the_replaced_atom_when_undoped_percent": 3.6}, "scattering_potential_for_electrons_eV_ang3": 6.0}, "TASK, a meta-GGA made for band gaps": {"k_mesh": "6×6×6, shifted off Γ", "spin": "It was run without spin.", "outcome": "Each dopant gives 1 free electron to the host's conduction band, or 3.2×10²¹ cm⁻³.", "undoped_gap_eV": 4.06, "gap_change_eV": -0.082, "conduction_edge": {"shift_eV": -0.171, "weight_kept_percent": 98, "on_the_dopant_percent": 2.2}, "valence_edge": {"shift_eV": -0.089, "weight_kept_percent": 86, "on_the_dopant_percent": 0.2}, "free_electrons": {"with_the_dopant": {"fermi_level_above_the_conduction_edge_eV": 1.778, "fermi_level_above_the_valence_edge_eV": 5.756, "absorption_edge's_rise_eV": 1.7, "optical_mass_in_electron_masses": 0.607, "unscreened_plasma_energy_eV": 2.69}, "undoped_in_a_uniform_background": {"gap_change_eV": -0.112, "fermi_level_above_the_conduction_edge_eV": 1.837, "absorption_edge's_rise_eV": 1.73, "optical_mass_in_electron_masses": 0.592, "unscreened_plasma_energy_eV": 2.72}, "undoped_with_rigid_bands": {"fermi_level_above_the_conduction_edge_eV": 1.813, "absorption_edge's_rise_eV": 1.818, "optical_mass_in_electron_masses": 0.596, "optical_mass_by_axis": {"along a": 0.646, "along b": 0.576, "normal to a and b": 0.571}, "unscreened_plasma_energy_eV": 2.71, "states_at_the_fermi_level_per_eV_cm3": 3.6e+21}}, "band_at_the_fermi_surface": {"slope_over_the_undoped_band's": 0.98, "with_only_the_seven_nearest_put_down_to_the_array": 0.98, "with_the_array's_own_slowing": 0.97, "weight_kept_percent": 95, "on_the_dopant_percent": 1.4, "mostly_in_its_shell": "s", "on_the_replaced_atom_when_undoped_percent": 4.0}, "scattering_potential_for_electrons_eV_ang3": 9.0}, "LAK, a meta-GGA made for gaps and bonding": {"k_mesh": "6×6×6, shifted off Γ", "spin": "It was run without spin.", "outcome": "Each dopant gives 1 free electron to the host's conduction band, or 3.2×10²¹ cm⁻³.", "undoped_gap_eV": 3.246, "gap_change_eV": -0.035, "conduction_edge": {"shift_eV": -0.12, "weight_kept_percent": 98, "on_the_dopant_percent": 2.5}, "valence_edge": {"shift_eV": -0.085, "weight_kept_percent": 87, "on_the_dopant_percent": 0.2}, "free_electrons": {"with_the_dopant": {"fermi_level_above_the_conduction_edge_eV": 1.836, "fermi_level_above_the_valence_edge_eV": 5.047, "absorption_edge's_rise_eV": 1.81, "optical_mass_in_electron_masses": 0.597, "unscreened_plasma_energy_eV": 2.71}, "undoped_in_a_uniform_background": {"gap_change_eV": -0.023, "fermi_level_above_the_conduction_edge_eV": 1.889, "absorption_edge's_rise_eV": 1.876, "optical_mass_in_electron_masses": 0.584, "unscreened_plasma_energy_eV": 2.74}, "undoped_with_rigid_bands": {"fermi_level_above_the_conduction_edge_eV": 1.88, "absorption_edge's_rise_eV": 1.889, "optical_mass_in_electron_masses": 0.585, "optical_mass_by_axis": {"along a": 0.612, "along b": 0.577, "normal to a and b": 0.569}, "unscreened_plasma_energy_eV": 2.73, "states_at_the_fermi_level_per_eV_cm3": 3.6e+21}}, "band_at_the_fermi_surface": {"slope_over_the_undoped_band's": 0.98, "with_only_the_seven_nearest_put_down_to_the_array": 0.98, "with_the_array's_own_slowing": 0.97, "weight_kept_percent": 95, "on_the_dopant_percent": 1.6, "mostly_in_its_shell": "s", "on_the_replaced_atom_when_undoped_percent": 3.8}, "scattering_potential_for_electrons_eV_ang3": 5.0}, "agreement": "The methods agree on the number of free carriers. At the undoped lattice the gap narrows in HSE06, r²SCAN, TASK and LAK. Against the rigid bands', the optical mass changes by no more than 8% in HSE06, r²SCAN, TASK and LAK."}, "repeat_in_a_second_code": {"method": "This case was drawn to be run in PBEsol in both VASP and Quantum ESPRESSO 7.5 (PseudoDojo's norm-conserving potentials, at 90 Ry), on the same structure and k-points. That tests the programs and potentials, and not the functional or our unfolding, since both take VASP's weights. Nor are these strains predictions, as the atoms aren't at rest in PBEsol.", "gap_change_eV": {"VASP": -0.024, "Quantum ESPRESSO": -0.021, "difference_percent": 12}, "conduction_band's_slope_over_the_undoped_one's": {"VASP": 0.981, "Quantum ESPRESSO": 0.982, "difference_percent": 0}, "scattering_potential_for_electrons_eV_ang3": {"VASP": 6, "Quantum ESPRESSO": 7, "difference_percent": 17}, "linear_strain_over_the_dopants'_density_ang3": {"VASP": 0.91, "Quantum ESPRESSO": 0.82, "difference_percent": -10}}, "run_times": ["PBEsol bands of the doped cell in Quantum ESPRESSO (30 atoms): 163 s on 32 vCPUs (AMD EPYC).", "PBEsol bands of the undoped cell in Quantum ESPRESSO (30 atoms): 156 s on 32 vCPUs (AMD EPYC)."]}